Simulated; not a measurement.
{"formula": "Ti2Fe4GaAl", "space_group": "P4/mmm", "property": "magnetic ground state among collinear orders", "method": {"name": "r²SCAN", "program": "dft", "known_error": "On metals of V to Ni other than oxides and halides in our tests, it told rightly whether a magnet has a net moment or is an antiferromagnet in 82 of 96, made strong magnets' net moments 14% too large on average, and gave moments to 13 of 22 that have no magnetic order. Its competing phases and elements may have used any of our builds. Put on one zero, their energies agreed within 0.13 meV per atom in nine of ten, but about one magnetic run in fifty ended in another state."}, "notes": ["The moments are spins alone, and a site's is that within a sphere whose radius is about 0.4 of its atom's shortest bond.", "A label such as Ti1 counts that element's sites, in the structure's order.", "Moments that are too large can reverse the polarisation's sign, as they do in iron.", "r²SCAN puts the magnetic metals Cr, Fe and Co too low in energy beside many of their compounds, so one that has been made can seem unstable, most of all where that element is among its competing phases.", "In our tests r²SCAN made most magnetic metals' net moments too large, a few by over half. A weak moment can be several times too large, and even a large one may not be real."], "caution": "Some of these results are doubtful; see the notes after them.", "structure": {"cell": {"a": 4.137, "c": 5.778}, "sites": [["Ti", "1a", 0, 0, 0], ["Ti", "1d", 0.5, 0.5, 0.5], ["Fe", "4i", 0, 0.5, 0.2487], ["Ga", "1b", 0, 0, 0.5], ["Al", "1c", 0.5, 0.5, 0]], "relaxed_in": "r²SCAN", "starting_structure": "a calculated one from the Open Quantum Materials Database"}, "values": {"magnetic_order": "ferromagnetic", "kind_of_order_is_decided_in_this_method": true, "net_moment_μB_per_formula_unit": 2.33, "magnetisation_T": 0.27, "site_moments_μB": {"Ti1": -0.36, "Ti2": -0.32, "Fe": [1.91, -0.17], "Al": -0.03}, "spin_polarisation_at_fermi_level_percent": -73, "list_of_orders": [{"order": "parallel spins (0.8 μB on Fe)", "energy_meV_per_magnetic_atom": 0}, {"order": "spins opposed in all of the Fe–Ti1 pairs at 2.50 Å, none of the Fe–Fe pairs at 2.87 Å, none at 2.89 Å and all at 2.92 Å (0.5 μB on only half of the Ti)", "energy_meV_per_magnetic_atom": 8.4}, {"order": "spins opposed in all of the Fe–Ti1 pairs at 2.50 Å, none of the Fe–Fe pairs at 2.87 Å and none at 2.92 Å (0.3 μB on only half of the Ti and 1.7 μB on only half of the Fe)", "energy_meV_per_magnetic_atom": 19.0}, {"order": "Fe opposed to Ti (spins opposed in all of the Fe–Ti1 pairs at 2.50 Å, all of the Fe–Ti2 pairs at 2.51 Å, none of the Fe–Fe pairs at 2.87 Å, none at 2.89 Å and none at 2.92 Å) (0.8 μB on Ti and 2.0 μB on Fe)", "energy_meV_per_magnetic_atom": 123}, {"order": "Fe opposed to Ti (spins opposed in all of the Fe–Ti1 pairs at 2.50 Å, all of the Fe–Ti2 pairs at 2.51 Å, none of the Fe–Fe pairs at 2.87 Å, none at 2.89 Å and none at 2.92 Å) (0.7 μB on Ti and 2.0 μB on Fe)", "energy_meV_per_magnetic_atom": 123}]}, "ground_state": {"method": "r²SCAN", "program": "dft", "energy_above_hull_meV_per_atom": 88}, "notes_on_the_results": {"notes": ["By their coarse meshes of k-points, the list's energies can be several meV off.", "The polarisation is averaged over about 0.1 eV, and is negative since it favours the minority spin.", "The opposed moments on Ti are too small to count in the order's name, and over 0.5 μB they would make it ferrimagnetic.", "This is the lowest state found from 33 collinear starts. The list's distances and energies, per magnetic atom, are from rougher runs with fewer k-points, on the structure relaxed from parallel spins. With the two compared states relaxed and with the full k-points, the best other state lies 26 meV per magnetic atom higher. The list leaves out further states, from +47 up. The atoms that count as magnetic here are half of the Fe.", "In its magnetic order, a distortion shifts atoms by up to 0.07 Å, which is averaged out in the structure that is given."]}}